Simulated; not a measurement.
{"stack_from_the_bottom_up": "C54 TiSi2(001) | about 7.5 F atoms per nm² | C54 TiSi2(001)", "subject": "The electrical resistance and the adhesion of a join that holds foreign atoms, such as an etch, a precursor or the air leaves, as at the floor of a via in a chip's wiring.", "series": ["Conductors on both sides of about 7.5 F atoms per nm² (what changes is the conductor)", "C54 TiSi2(001) | about 7.5 F atoms per nm² | another conductor (what changes is that conductor, and with it the match of the lattices)", "F between two crystals of C54 TiSi2(001) (what changes is its amount)", "About 7.5 foreign atoms per nm² between two crystals of C54 TiSi2(001) (what changes is their element)"], "method": {"structure": "Plane-wave PAW r²SCAN in our DFT code, at 0 K, with a smooth cutoff centred on 570 eV and no spin–orbit coupling. The slab has 97 atoms and 59 Å², with vacuum beyond it and a dipole correction. Its crystals share one plane lattice, at which each bulk was relaxed along the normal. Each lead's outer planes keep that bulk's spacing, and the upper ones move as one block. The rest was relaxed with 12 k-points in the plane and 0.2 eV of Gaussian smearing, without spin.", "search": "The learned potentials PET-MAD-XS and PET-MAD proposed forms, in 2,565 relaxations and short anneals. Those varied each crystal's translation and twin, the foreign atoms' places, those of a compound's unlike atoms, and the number of each lead's atoms at its face (by whole formula units), which come from or go to its bulk. The first, independent searches ended 0.02, 0.03, 0.13 and 0.20 J/m² over PET-MAD's lowest, and others went on from their forms, so a lower one may well exist. r²SCAN relaxed 13 forms, and the lowest that kept both leads' crystals whole is given, whose start PET-MAD had put 0.03 J/m² over its own. The faces, their orientation and the repeat were chosen, and the foreign atoms were kept at the join and from forming a gas's molecules, so their loss wasn't tried.", "resistance": "Landauer transmission at zero bias between two semi-infinite perfect crystals, from plane-wave PAW DFT in our DFT code, in r²SCAN, PBEsol and LAK (the meta-GGA of Lebeda, Aschebrock and Kümmel), all on one structure. The junction's potential comes from a slab of 196 atoms, with about 15 Å or more of each crystal, k-points that span 38 Å or more, a Gaussian smearing of 0.1 eV and no search for lower electronic states. Each crystal's potential comes from a bulk run of its own. The plane waves fade out smoothly around 570 eV in r²SCAN, 510 eV in PBEsol and 570 eV in LAK. The conductance per area, G, is averaged over the electrons' energies at 300 K, with the atoms at rest, and is summed over 100 inequivalent k-points in r²SCAN, on a fixed mesh of 14×14. With G₁ and G₂ the perfect crystals' ballistic conductances, the specific resistance is 1/G − (1/G₁ + 1/G₂)/2, a formula that takes the arriving electrons' directions to be randomised. 1 fΩ m² is 10⁻¹⁵ Ω m².", "adhesion": "The work of separation is the least that was found for a cut at the join, with the foreign atoms free to take any place on either face, so a fast crack may need more. The leads' atoms only relax after each such move, though that can rebuild a face. None comes from or goes to the bulk on parting, so the faces keep any vacancies of the join. The potentials relaxed 1,110 partings, and r²SCAN their best 6. Those came from two independent searches, whose works differed by 0.25 J/m² (21.8%). They tried other places for the foreign atoms only in cuts that ran among them or within about a plane of the nearest, though then from any depth, and only relaxed the other cuts. Each half keeps the stack's plane lattice, and was shaken and relaxed by r²SCAN, with no other search for reconstructions. The energies are single points with 28 k-points and 0.15 eV of smearing, extrapolated to none, each with a search for lower electronic states, which tries other magnetic orders in r²SCAN only. PBEsol and RPBE use r²SCAN's structures, scaled evenly to their own mean volume of the two leads."}, "checks_and_errors": {"resistance": "This method missed its lab check. On sharp joins of 27 pairs of elemental metals, the main method differed from the resistances measured in cold, mostly sputtered multilayers by a factor of 1.8 on average, with 16 too high, and several off by over threefold. A magnet counted by a quarter of the sum of its two spins' resistances. Without the 4 pairs that mix most in those samples the mean factor was 1.6. Where two pairs' measurements differ by over 75%, it ordered them rightly 83% of the time. Through a layer of h-BN it was many orders of magnitude under the one measurement, whose transferred sheet may not have been in clean contact. We found no usable measurement for a conducting liner, a residue or a compound's join. As a second code, SIESTA with TBtrans repeated 88 of our smaller junctions in PBEsol, on the same structures and by the same formula. Of those, 53 had a liner or residue, and 81 were drawn at random. It gave no result on 2 more. It hadn't finished 2 more. Our DFT code's whole resistance differed from SIESTA's by a median 1.9%, and by at most 17%.", "adhesion": "Works of adhesion missed our lab check, on 12 similar pairs, nearly all with Cu. Clean cells at 0 K differed from the measurements, most of which were made hot, by 99% of their size on average (10 too high).", "our_tests_of_these_stacks": "In 12 stacks, longer leads with refined k-points moved the resistance by under 4%, but by 9% through graphene. In eight, denser k-points moved the work by under 1%. The structure is far less sure. Nearly tied forms have differed twofold in resistance. In ten such joins a repeat of 1.6 to 2 times the area, with nearly the same amount, changed the resistance by a median 11% and by up to 33%. It changed the work by a median 11% and by up to 43%, except that the weakest join's doubled. Those changes include any misses of the searches. In 12 drawn at random, a search of twice the effort from another seed ended over 0.01 J/m² lower twice and higher twice, by up to 0.09 J/m² (about 4% of a typical work). ", "limits": "A join with foreign atoms is in the lowest form that was found with the conductors' faces free to rearrange, and not as a process would leave it. Leads of one conductor are aligned or twinned, so their clean join has no ordinary grain boundary and little or no resistance, whereas two conductors' has its own. The repeat is too small for wide islands. Semilocal functionals can make an oxide or a halide conduct too well."}, "layers_in_r²SCAN": {"lower TiSi2": {"crystal": "C54", "axes_of_its_indices_A": [4.8, 8.2, 8.5], "surface_cells": 3, "principal_strains_in_the_plane_percent": [0.0, 0.0], "strain_along_the_normal_percent": 0.0}, "F": {"atoms": {"F": 4}, "atoms_per_nm2": 6.8, "range_of_their_heights_A": 0.78}, "upper TiSi2": {"crystal": "C54", "axes_of_its_indices_A": [4.8, 8.2, 8.5], "surface_cells": 3, "principal_strains_in_the_plane_percent": [0.0, 0.0], "strain_along_the_normal_percent": 0.0, "least_angle_between_its_closest_rows_and_those_of_the_crystal_below_deg": 0}, "the_conductor's_atoms_at_the_join_beyond_two_perfect_faces": 3}, "resistance": {"by_method": {"r²SCAN": {"specific_resistance_fOhm_m2": 2.53, "conductance_per_fOhm_m2": 0.2279, "perfect_crystal's_ballistic_conductance_per_fOhm_m2": 0.539, "percent_of_channels_reflected": 57.7, "change_in_the_resistance_on_every_other_k_point_percent": -1.2}, "PBEsol": {"specific_resistance_fOhm_m2": 2.53, "conductance_per_fOhm_m2": 0.2281, "perfect_crystal's_ballistic_conductance_per_fOhm_m2": 0.538, "percent_of_channels_reflected": 57.6, "change_in_the_resistance_on_every_other_k_point_percent": -1.4}, "LAK": {"specific_resistance_fOhm_m2": 2.6, "conductance_per_fOhm_m2": 0.2253, "perfect_crystal's_ballistic_conductance_per_fOhm_m2": 0.543, "percent_of_channels_reflected": 58.5, "change_in_the_resistance_on_every_other_k_point_percent": -0.4}}, "range_across_methods_as_percent_of_their_mean": 2.8, "what_it_adds_to_a_via_of_10_by_10_nm_in_r²SCAN_ohm": 25.3}, "adhesion": {"the weakest cut": {"work_of_separation_J_m2": {"r²SCAN": 1.15, "PBEsol": 1.24, "RPBE": 0.59}, "F_atoms_on_each_half": {"lower": 2, "upper": 2}, "outer_layers_of_each_relaxed_half_ending_at_its_face": {"lower": "6 Si + 3 Ti / 2 Si + 1 F + 1 Ti / 1 F", "upper": "6 Si + 3 Ti / 6 Si + 3 Ti / 2 F"}, "work_functions_of_the_parted_faces_in_r²SCAN_eV": {"lower half": 5.55, "upper half": 5.35}}}, "other_low_forms": [{"r²SCAN_energy_over_the_given_form_J_m2": 0.08, "the_conductor's_atoms_at_the_join_beyond_two_perfect_faces": 6, "r²SCAN_specific_resistance_fOhm_m2": 3.52}, {"r²SCAN_energy_over_the_given_form_J_m2": 0.092, "r²SCAN_specific_resistance_fOhm_m2": 2.93}], "with_copper_for_comparison": {"Cu(111) | about 7.5 F atoms per nm² | Cu(111)": {"specific_resistance_fOhm_m2": {"r²SCAN": 1.11, "PBEsol": 1.05, "LAK": 1.14}, "work_of_separation_J_m2": {"r²SCAN": 1.47, "PBEsol": 1.47, "RPBE": 0.62}, "notes": ["On parting, 1 Cu of the leads moved by over 1 Å (up to 2.7), and the work includes whatever that rebuilding gains."]}}, "bonds_and_charges_in_r²SCAN": {"F": {"its_atoms": {"F": {"atoms": 4, "mean_bader_charge_e": -0.86}}, "their_neighbours": {"F-F": {"shortest_A": 2.53}, "F-Si": {"shortest_A": 1.66, "within_2.02_A": {"for_each_atom": 0.5, "mean_A": 1.66}}, "F-Ti": {"shortest_A": 2.04, "within_2.42_A": {"for_each_atom": 1.5, "mean_A": 2.09}}}, "the_leads'_atoms_within_its_range_of_heights": {"Si": {"atoms": 2, "mean_bader_charge_e": -0.52}, "Ti": {"atoms": 1, "mean_bader_charge_e": 1.34}}, "the_leads'_atoms_that_it_touches_beyond_that_range": {"Si": {"atoms": 2, "mean_bader_charge_e": 0.28}, "Ti": {"atoms": 4, "mean_bader_charge_e": 1.39}}}, "the leads' deeper relaxed planes": {"lower TiSi2": {"Si": {"atoms": 12, "mean_bader_charge_e": -0.62}, "Ti": {"atoms": 6, "mean_bader_charge_e": 1.25}}, "upper TiSi2": {"Ti": {"atoms": 6, "mean_bader_charge_e": 1.25}, "Si": {"atoms": 12, "mean_bader_charge_e": -0.62}}}, "net_bader_charge_e_per_nm2": {"F": -5.8}}, "notes": ["From the bottom up, the repeat's layers of atoms around the F are 6 Si + 3 Ti / 6 Si + 3 Ti / 4 F + 2 Si + 1 Ti (over 0.8 Å) / 6 Si + 3 Ti / 6 Si + 3 Ti, with 2.1, 2.0, 2.0 and 2.1 Å between their mean heights. The plane there that the fewest bonds between the leads' atoms cross has 41% as many as in the lower crystal, counting a bond as fading from 2.62 to 2.93 Å.", "On parting, 1 Si of the leads moved by over 1 Å (up to 2.1), and the work includes whatever that rebuilding gains."], "structure": {"about": "The relaxed slab. Its first 18 atoms and its next 18 are perfect crystal, which the lower and the upper lead continue.", "cell_A": [[8.2279, 0.0, 0.0], [-4.114, 7.1682, 0.0], [0.0, 0.0, 36.0]], "atoms_A": [["Si", 2.777, 4.779, 8.63], ["Si", -1.337, 2.389, 8.63], ["Si", 2.777, 0.0, 8.63], ["Si", 1.337, 2.389, 8.63], ["Si", 5.451, 0.0, 8.63], ["Si", 5.451, 4.779, 8.63], ["Ti", 0.0, 4.779, 8.63], ["Ti", 4.114, 2.389, 8.63], ["Ti", 0.0, 0.0, 8.63], ["Si", 3.394, 3.584, 6.5], ["Si", 7.508, 1.195, 6.5], ["Si", -0.72, 5.974, 6.5], ["Si", 0.72, 3.584, 6.5], ["Si", 4.834, 1.195, 6.5], ["Si", -3.394, 5.974, 6.5], ["Ti", 2.057, 5.974, 6.5], ["Ti", -2.057, 3.584, 6.5], ["Ti", 2.057, 1.195, 6.5], ["Ti", 4.127, 2.329, 25.539], ["Ti", 4.127, 7.108, 25.539], ["Ti", 0.013, 4.719, 25.539], ["Si", -1.324, 7.108, 25.539], ["Si", 2.79, 4.719, 25.539], ["Si", -1.324, 2.329, 25.539], ["Si", 1.35, 7.108, 25.539], ["Si", 5.464, 4.719, 25.539], ["Si", 1.35, 2.329, 25.539], ["Ti", 2.07, 1.135, 27.67], ["Ti", 2.07, 5.913, 27.67], ["Ti", 6.184, 3.524, 27.67], ["Si", -0.707, 5.913, 27.67], ["Si", 3.407, 3.524, 27.67], ["Si", 7.521, 1.135, 27.67], ["Si", 4.847, 1.135, 27.67], ["Si", -3.381, 5.913, 27.67], ["Si", 0.733, 3.524, 27.67], ["Si", -0.702, 5.913, 15.117], ["Si", 3.322, 3.629, 15.017], ["Si", 4.9, 1.123, 15.031], ["Si", 7.544, 0.993, 14.909], ["Si", 0.636, 3.796, 15.078], ["Si", 0.48, 6.872, 17.09], ["Ti", 2.132, 1.169, 15.07], ["Ti", 2.077, 5.983, 15.084], ["Ti", 6.073, 3.564, 15.06], ["Si", 2.775, 2.383, 12.904], ["Si", 2.758, 7.15, 12.849], ["Si", -1.331, 4.776, 12.904], ["Si", 1.342, -0.001, 12.909], ["Si", 1.342, 4.812, 12.879], ["Si", 5.464, 2.375, 12.894], ["Ti", 0.015, 2.41, 12.976], ["Ti", -0.023, 7.156, 12.928], ["Ti", 4.136, 4.784, 12.927], ["Si", 3.383, 1.196, 10.782], ["Si", 3.397, 5.966, 10.772], ["Si", -0.727, 3.585, 10.794], ["Si", 0.719, 1.2, 10.799], ["Si", 0.718, 5.975, 10.775], ["Si", 4.844, 3.58, 10.782], ["Ti", 2.06, 3.584, 10.767], ["Ti", 6.165, 1.197, 10.751], ["Ti", -2.061, 5.972, 10.761], ["Ti", 2.05, 5.904, 19.086], ["Ti", 6.109, 3.55, 19.1], ["Ti", 2.167, 1.154, 19.11], ["Si", 3.34, 3.596, 19.139], ["Si", 7.605, 0.923, 19.092], ["Si", 3.646, 5.015, 17.08], ["Si", -0.706, 5.871, 19.039], ["Si", 0.698, 3.725, 19.261], ["Si", 4.918, 1.09, 19.153], ["Ti", 4.15, 4.732, 21.242], ["Ti", -0.002, 2.309, 21.194], ["Ti", -0.009, 7.103, 21.243], ["Si", 2.776, 2.344, 21.276], ["Si", 2.785, 7.074, 21.291], ["Si", -1.329, 4.72, 21.262], ["Si", 5.466, 2.336, 21.266], ["Si", -2.77, 7.111, 21.266], ["Si", 1.369, 4.737, 21.32], ["Ti", 2.075, 3.522, 23.419], ["Ti", 6.181, 1.134, 23.403], ["Ti", -2.041, 5.915, 23.409], ["Si", 3.397, 1.139, 23.388], ["Si", 3.408, 5.911, 23.394], ["Si", -0.706, 3.519, 23.371], ["Si", 4.858, 3.523, 23.388], ["Si", 0.74, 1.134, 23.376], ["Si", 0.73, 5.921, 23.398], ["F", 2.124, 1.441, 17.091], ["F", 0.557, 3.432, 16.696], ["F", -0.545, 1.287, 17.475], ["Si", -3.399, 5.973, 19.053], ["Si", -3.395, 6.016, 15.132], ["Ti", 4.121, 2.359, 17.085], ["F", 6.116, 3.279, 17.079]]}, "run_times": ["r²SCAN relaxation of a bulk crystal, in our DFT code (6 atoms): 30 s on 16 vCPUs (AMD EPYC).", "r²SCAN relaxation of the bulk crystals on their common plane lattice, in our DFT code (6 atoms): 57 s on 16 vCPUs (AMD EPYC).", "search for the stack's forms with the learned potentials PET-MAD-XS and PET-MAD, 10 runs (97 to 100 atoms): 730 to 3,143 s each on 16 vCPUs (AMD EPYC).", "r²SCAN relaxation of the stack, in our DFT code, 13 runs (94 to 100 atoms): 12 to 23 s each on one H200.", "r²SCAN single point of a strained bulk crystal, in our DFT code (6 atoms): 55 s on 16 vCPUs (AMD EPYC).", "r²SCAN single point, in our DFT code, 5 runs (47 to 100 atoms): 21 to 39 s each on one H200.", "search for the weakest cut with the learned potentials PET-MAD-XS and PET-MAD, 2 runs (97 atoms): 221 to 275 s each on 16 vCPUs (AMD EPYC, Intel Xeon).", "r²SCAN relaxation of one of the parted halves, in our DFT code, 12 runs (47 to 50 atoms): 8 to 12 s each on one H200.", "PBEsol relaxation of a bulk crystal, in our DFT code (6 atoms): 27 s on 16 vCPUs (AMD EPYC).", "PBEsol single point, in our DFT code, 3 runs (47 to 97 atoms): 12 to 22 s each on one H200.", "RPBE relaxation of a bulk crystal, in our DFT code (6 atoms): 35 s on 16 vCPUs (AMD EPYC).", "RPBE single point, in our DFT code, 3 runs (47 to 97 atoms): 15 to 20 s each on one H200.", "r²SCAN transmission in our DFT code, 3 runs (196 to 199 atoms): 83 to 84 s each on one H200.", "PBEsol transmission in our DFT code (196 atoms): 76 s on one H200.", "LAK transmission in our DFT code (196 atoms): 81 s on one H200."]}